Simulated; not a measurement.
{"material": "amorphous SiO₂/largely crystalline HfO₂ with an oxide layer of 50% Ba and 50% In, at 3.6×10¹⁴ cations/cm²", "family": "thinner and thicker dipole layers between amorphous silica and largely crystalline hafnia", "design": {"dopant": "Ba", "codopant": "In", "share": 50, "cations": 4}, "added_cations_1e14_per_cm2": {"Ba": 1.81, "In": 1.81}, "method": "Learned potentials made this structure. NEP89 quenched the two films, and PET-MAD relaxed them, and then, with every mass set to 25 u, melted the middle of the stack at 5000 K, held it at 3200 K for 4.5 ps, cooled it to 1400 K in 9 ps and then to 100 K, and relaxed it. r²SCAN at 500 eV (PAW, Γ point, dipole correction) then relaxed it for up to 12 steps, towards 0.12 eV/Å. Atoms tagged 0 stayed where the potentials put them, and those tagged 2 moved as one body. The undoped stacks' and crystalline oxides' values were calculated beforehand in the DFT code, with the same PAW files. A threshold shift is the vacuum step of a blank, which is the same stack with a layer of HfO₂, less this stack's. The blank's layer has as many cations as this one. What HSE06 adds to the blank is taken from a blank with eight. No cell was tested for whether bonds still join the silica to the hafnia.", "check_against_measurements": "At this dose the method failed its check. With La, Al and Y, mean shifts from the blank were 0.165 V off, where predicting no shift gives 0.166, though the three came out in the measured order. From the stack with no layer, which wasn't the check's zero, they were 0.05 V off. The measured values were interpolated or scaled from other doses, and the other elements and quantities are unchecked at this one. No measured shift was compared for Ba. No measured shift was compared for In.", "limits": "There is no silicon channel, gate metal or fixed charge, and the layer was put at the interface by hand. The potentials have no explicit long-range electrostatics. PET-MAD's energies favour large dipoles more than r²SCAN's do, so it probably exaggerates differences between layers. The slab's free faces can set its gap. The melt's height is fixed by an assumed volume for each oxide, which the added thickness mostly repeats.", "note": "This is one small glass. Its step scatters from glass to glass by 0.6 to 1.2 V, depending on the layer, so only the mean of many is a prediction. A state's shares are as the DFT code divides it among the atoms, and another division would give other shares.", "zero_of_the_shifts": "The blank only adds HfO₂ to HfO₂, which should shift nothing, yet its vacuum step lies 0.21 ± 0.05 V from that of the stack with no layer, for an unknown cause. So the zero of these shifts is unsure by about that much, and those from the blank were mostly more negative than the measured ones.", "threshold_shift_of_all_cells_V": {"mean": -0.468, "standard_error": 0.082, "cells": 128, "mean_from_the_stack_with_no_layer": -0.255}, "r2SCAN": {"vacuum_step_hafnia_less_silica_eV": -0.453, "slab_gap_eV": 3.54, "highest_filled_state_shares": {"O": 0.94, "Si": 0.0, "Hf": 0.05, "In": 0.0, "Ba": 0.0}, "lowest_empty_state_shares": {"O": 0.59, "Si": 0.06, "Hf": 0.07, "In": 0.25, "Ba": 0.03}, "threshold_shift_V": -0.938, "largest_force_left_eV_per_angstrom": 0.083, "dopants": {"Ba": {"effective_coordination_number": 4.46, "oxygen_bond_angstrom": 2.716, "share_of_its_oxygens_on_Si": 0.83, "share_of_its_oxygens_on_Hf": 0.42}, "In": {"effective_coordination_number": 3.93, "oxygen_bond_angstrom": 2.073, "share_of_its_oxygens_on_Si": 0.67, "share_of_its_oxygens_on_Hf": 0.44}}, "Si_O_Si_bridges": 43, "oxygens_on_one_Si": 10, "O_O_bonds": 0}, "structure_from_the_learned_potentials": {"cell_angstrom": [10.5, 10.5, 28.0], "elements": "O O O O O O O O O O Si O O Si O Si O Si Si Si O O Si O Si Si O O O O O O O O O Si Si Si Si O O O O Si Si Si Si O O O O O O Si O Si Si Si O Si Si O O O Si O O O O O O O O O Hf O O Hf O O O O Hf Hf O Hf Hf O O O O O O O Hf Hf Hf O O O Hf O O O O Hf O O O O O Hf Hf O O O O Hf O O O Hf Hf O O Hf Hf O O O Hf O Hf O O Hf Hf O Hf O Hf O O O O O O O O In In Ba Ba", "tags": "111111010110011001101100110001111110100000001100101011010100010101000000212212122222111121121111122112211112221212222211212122112222211111212211111111111", "positions_angstrom": [[3.947, 6.806, 13.45], [4.358, 2.428, 17.987], [9.649, 10.302, 10.943], [1.474, 0.472, 9.893], [1.788, 7.021, 11.889], [0.584, 4.754, 13.113], [4.453, 9.65, 6.768], [9.999, 5.833, 11.095], [8.537, 1.467, 6.32], [8.068, 7.293, 10.307], [3.382, 7.399, 12.089], [7.376, 3.233, 5.007], [0.946, 4.693, 7.008], [3.82, 4.039, 10.826], [5.568, 0.217, 10.624], [6.876, 3.673, 8.93], [5.668, 2.308, 6.532], [5.094, 9.731, 11.858], [1.827, 2.022, 10.178], [7.638, 4.477, 6.048], [7.7, 4.628, 9.979], [6.975, 2.11, 9.489], [7.037, 1.801, 5.792], [3.736, 7.984, 8.827], [1.548, 3.513, 12.67], [10.438, 10.314, 9.578], [4.227, 7.091, 6.42], [0.634, 2.072, 6.6], [2.06, 8.692, 6.902], [9.799, 9.219, 14.892], [5.281, 4.1, 11.473], [4.469, 6.872, 10.967], [5.268, 0.061, 13.22], [1.559, 2.623, 14.015], [10.316, 7.066, 13.595], [10.15, 5.696, 7.032], [9.049, 7.896, 14.205], [1.544, 3.213, 7.338], [5.978, 0.838, 9.179], [6.539, 0.26, 5.415], [0.088, 8.867, 8.734], [5.784, 6.479, 8.397], [7.687, 3.846, 7.546], [4.573, 2.698, 7.658], [7.472, 7.625, 11.807], [4.396, 6.56, 9.372], [0.469, 8.68, 7.152], [9.09, 5.178, 5.907], [6.197, 8.593, 11.657], [5.279, 3.87, 8.572], [3.572, 9.062, 11.945], [10.352, 9.984, 6.376], [0.97, 2.518, 11.5], [8.911, 10.41, 15.611], [9.738, 0.863, 8.507], [0.424, 6.221, 12.368], [5.798, 6.813, 6.79], [8.802, 5.873, 9.97], [4.536, 1.378, 8.613], [9.944, 0.983, 6.906], [3.575, 8.362, 7.238], [8.396, 8.515, 12.829], [6.461, 5.6, 5.961], [2.822, 4.341, 12.112], [6.073, 9.755, 6.631], [3.518, 5.156, 9.596], [9.519, 5.755, 8.525], [6.605, 8.215, 6.479], [3.15, 3.108, 6.997], [6.627, 10.364, 8.047], [1.504, 2.949, 8.925], [10.481, 7.232, 6.635], [4.738, 1.329, 21.176], [2.886, 4.898, 19.259], [1.236, 8.05, 22.566], [1.233, 9.304, 20.982], [6.55, 5.354, 19.44], [6.485, 5.466, 21.465], [1.234, 10.226, 17.401], [1.238, 6.579, 21.178], [6.484, 4.091, 22.936], [8.232, 9.306, 20.983], [9.986, 5.468, 21.466], [4.738, 2.799, 22.567], [8.13, 7.2, 15.29], [0.992, 4.155, 18.71], [10.159, 1.282, 17.858], [9.916, 5.282, 19.348], [8.235, 6.582, 21.175], [7.701, 4.938, 17.025], [7.563, 0.073, 14.772], [1.239, 4.053, 20.986], [6.099, 4.974, 14.94], [5.585, 8.368, 15.612], [5.428, 10.303, 15.25], [1.336, 8.929, 18.907], [3.025, 0.929, 17.464], [2.988, 1.651, 22.993], [2.985, 4.092, 22.944], [3.1, 7.998, 18.63], [8.212, 4.088, 18.85], [9.981, 1.652, 22.993], [2.988, 6.903, 22.993], [4.979, 5.624, 17.319], [0.449, 4.462, 16.815], [6.404, 6.658, 16.389], [6.472, 2.947, 19.202], [6.485, 9.343, 22.941], [8.236, 1.334, 21.167], [4.736, 6.581, 21.174], [3.077, 10.474, 19.307], [9.983, 0.216, 21.466], [4.817, 4.348, 18.807], [6.484, 6.9, 22.992], [9.986, 6.902, 22.992], [4.742, 9.305, 20.981], [4.733, 4.054, 20.984], [2.985, 0.217, 21.466], [6.612, 10.427, 19.343], [9.93, 2.805, 19.11], [1.235, 1.329, 21.182], [4.828, 8.928, 18.884], [4.737, 8.05, 22.565], [9.926, 10.488, 19.376], [2.986, 9.343, 22.934], [8.236, 2.8, 22.562], [6.283, 1.459, 17.981], [8.566, 10.154, 17.197], [8.236, 4.058, 20.98], [6.49, 1.649, 22.99], [8.235, 8.051, 22.567], [9.984, 4.094, 22.937], [6.488, 0.214, 21.465], [6.04, 1.825, 15.936], [1.519, 2.248, 17.807], [7.233, 3.488, 15.686], [8.371, 8.96, 18.881], [8.158, 2.367, 17.389], [1.236, 2.802, 22.57], [3.436, 0.388, 15.516], [2.987, 5.464, 21.47], [9.981, 9.344, 22.938], [10.065, 8.0, 18.687], [8.628, 3.228, 14.359], [10.005, 1.152, 15.69], [3.356, 2.491, 10.52], [4.961, 10.326, 17.431], [6.627, 7.974, 18.236], [7.225, 6.234, 12.516], [0.0, 3.448, 15.175], [5.453, 5.44, 13.05], [8.0, 1.038, 12.27], [1.602, 10.418, 13.91]]}, "structure_after_r2SCAN": {"cell_angstrom": [10.5, 10.5, 28.0], "elements": "O O O O O O O O O O Si O O Si O Si O Si Si Si O O Si O Si Si O O O O O O O O O Si Si Si Si O O O O Si Si Si Si O O O O O O Si O Si Si Si O Si Si O O O Si O O O O O O O O O Hf O O Hf O O O O Hf Hf O Hf Hf O O O O O O O Hf Hf Hf O O O Hf O O O O Hf O O O O O Hf Hf O O O O Hf O O O Hf Hf O O Hf Hf O O O Hf O Hf O O Hf Hf O Hf O Hf O O O O O O O O In In Ba Ba", "tags": "111111010110011001101100110001111110100000001100101011010100010101000000212212122222111121121111122112211112221212222211212122112222211111212211111111111", "positions_angstrom": [[4.044, 6.776, 13.423], [4.761, 2.527, 17.898], [9.698, 10.32, 10.937], [1.514, 0.475, 9.842], [1.924, 6.996, 11.779], [0.699, 4.766, 13.056], [4.453, 9.65, 6.768], [10.072, 5.835, 11.064], [8.537, 1.467, 6.32], [8.134, 7.31, 10.273], [3.493, 7.4, 12.073], [7.376, 3.233, 5.007], [0.946, 4.693, 7.008], [3.894, 4.041, 10.784], [5.61, 0.182, 10.597], [6.876, 3.673, 8.93], [5.668, 2.308, 6.532], [5.225, 9.733, 11.873], [1.87, 2.019, 10.162], [7.638, 4.477, 6.048], [7.728, 4.623, 9.967], [6.975, 2.111, 9.472], [7.037, 1.801, 5.792], [3.736, 7.984, 8.827], [1.668, 3.524, 12.634], [10.469, 10.32, 9.57], [4.227, 7.091, 6.42], [0.634, 2.072, 6.6], [2.06, 8.692, 6.902], [10.062, 9.292, 14.785], [5.364, 4.097, 11.41], [4.584, 6.897, 10.944], [5.461, 0.133, 13.175], [1.763, 2.657, 13.976], [10.54, 7.118, 13.522], [10.15, 5.696, 7.032], [9.296, 7.965, 14.132], [1.544, 3.213, 7.338], [5.978, 0.838, 9.179], [6.539, 0.26, 5.415], [0.088, 8.867, 8.734], [5.784, 6.479, 8.397], [7.687, 3.846, 7.546], [4.573, 2.698, 7.658], [7.597, 7.633, 11.796], [4.416, 6.576, 9.371], [0.469, 8.68, 7.152], [9.09, 5.178, 5.907], [6.313, 8.591, 11.699], [5.279, 3.87, 8.572], [3.704, 9.066, 11.989], [10.352, 9.984, 6.376], [1.04, 2.524, 11.49], [9.206, 10.498, 15.508], [9.738, 0.863, 8.507], [0.557, 6.226, 12.295], [5.798, 6.813, 6.79], [8.836, 5.869, 9.98], [4.536, 1.378, 8.613], [9.944, 0.983, 6.906], [3.575, 8.362, 7.238], [8.566, 8.505, 12.775], [6.461, 5.6, 5.961], [2.927, 4.353, 12.071], [6.073, 9.755, 6.631], [3.542, 5.184, 9.591], [9.519, 5.755, 8.525], [6.605, 8.215, 6.479], [3.15, 3.108, 6.997], [6.627, 10.364, 8.047], [1.504, 2.949, 8.925], [10.481, 7.232, 6.635], [5.148, 1.41, 21.055], [3.283, 4.981, 19.152], [1.646, 8.131, 22.445], [1.643, 9.385, 20.862], [6.96, 5.447, 19.312], [6.894, 5.547, 21.344], [1.62, 10.339, 17.258], [1.648, 6.66, 21.057], [6.894, 4.172, 22.815], [8.642, 9.387, 20.862], [10.395, 5.548, 21.345], [5.147, 2.88, 22.446], [8.421, 7.277, 15.249], [1.387, 4.242, 18.602], [10.537, 1.38, 17.748], [10.316, 5.373, 19.228], [8.645, 6.662, 21.055], [8.038, 5.029, 16.895], [7.854, 0.138, 14.672], [1.649, 4.134, 20.865], [6.342, 5.053, 14.856], [5.862, 8.451, 15.53], [5.745, 10.391, 15.196], [1.708, 9.04, 18.774], [3.414, 1.06, 17.391], [3.397, 1.732, 22.872], [3.395, 4.173, 22.823], [3.469, 8.113, 18.48], [8.614, 4.199, 18.72], [10.391, 1.733, 22.872], [3.397, 6.983, 22.873], [5.3, 5.709, 17.23], [0.752, 4.532, 16.726], [6.705, 6.761, 16.329], [6.887, 3.035, 19.094], [6.895, 9.423, 22.82], [8.646, 1.415, 21.046], [5.146, 6.662, 21.053], [3.467, 10.562, 19.197], [10.393, 0.297, 21.346], [5.208, 4.424, 18.71], [6.894, 6.981, 22.872], [10.395, 6.983, 22.871], [5.152, 9.386, 20.86], [5.143, 4.135, 20.864], [3.395, 0.297, 21.345], [7.014, 10.518, 19.23], [10.318, 2.887, 19.005], [1.644, 1.41, 21.062], [5.193, 9.02, 18.776], [5.147, 8.131, 22.444], [10.331, 10.57, 19.245], [3.396, 9.424, 22.814], [8.645, 2.881, 22.441], [6.696, 1.552, 17.884], [8.894, 10.254, 17.095], [8.646, 4.139, 20.859], [6.9, 1.73, 22.869], [8.645, 8.132, 22.446], [10.394, 4.175, 22.816], [6.898, 0.295, 21.344], [6.386, 1.91, 15.835], [1.9, 2.352, 17.716], [7.506, 3.6, 15.581], [8.751, 9.038, 18.774], [8.544, 2.473, 17.258], [1.645, 2.883, 22.449], [3.791, 0.536, 15.46], [3.396, 5.545, 21.349], [10.39, 9.424, 22.817], [10.45, 8.11, 18.522], [8.861, 3.269, 14.232], [10.318, 1.22, 15.568], [3.401, 2.498, 10.484], [5.347, 10.432, 17.335], [6.992, 8.07, 18.123], [7.354, 6.217, 12.455], [0.205, 3.524, 15.12], [5.574, 5.445, 13.004], [8.147, 1.211, 12.218], [1.896, 10.469, 14.019]]}, "run_times": ["melt and quench of 2 cells with the learned potential PET-MAD, 64 runs (153 atoms): 2,117 to 4,718 s each on 4 vCPUs (AMD EPYC, Intel Xeon).", "r²SCAN relaxation, 128 runs (153 atoms): 93 to 873 s each on 16 vCPUs (AMD EPYC, Intel Xeon).", "HSE06 single point, 4 runs (153 atoms): 339 to 853 s each on 16 vCPUs (AMD EPYC, Intel Xeon)."]}